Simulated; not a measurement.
{"material": "amorphous As₃₉Se₅₂Te₉", "nominal_atomic_percent": {"As": 39.0, "Se": 52.0, "Te": 9.0}, "how_its_cells_were_made": "A learned potential (a NEP) cooled 6 melts of about 100 atoms (starting temperature 1200 K) at 0.7 K/ps, under 0.3 GPa, and another, PET-MAD, annealed them. VASP, in r²SCAN+rVV10 without spin, then relaxed each glass's atoms and volume at 0 K. The melts were cooled under a load, which was chosen to bring six trial glasses near their measured densities. So fast a quench leaves more disorder than a real glass has, and the composition may really crystallise or unmix.", "cell": "Number 5 of 6. One cell's values scatter about the glass's.", "atoms_in_the_cell": {"As": 38, "Se": 51, "Te": 9}, "structure": {"method": "A learned potential's quench, last relaxed in r²SCAN+rVV10 by our DFT code.", "cubic_cell_side_angstrom": 14.094, "positions_angstrom": {"As": [[1.67, 2.5, 2.25], [2.03, 2.33, 12.61], [13.41, 1.8, 6.36], [12.91, 11.24, 2.87], [2.93, 7.95, 4.29], [12.97, 6.12, 8.02], [4.33, 2.83, 11.83], [12.4, 1.72, 3.0], [9.82, 9.26, 3.5], [2.09, 9.81, 1.37], [8.45, 4.81, 7.01], [5.36, 1.17, 4.38], [6.17, 5.96, 12.4], [1.34, 6.41, 1.78], [5.27, 11.73, 8.19], [2.44, 6.78, 8.77], [13.66, 10.73, 13.72], [11.08, 8.9, 7.23], [9.97, 2.05, 5.03], [2.55, 0.69, 6.65], [1.08, 12.68, 0.01], [7.31, 10.49, 7.32], [1.79, 9.33, 11.18], [12.72, 3.85, 11.7], [7.39, 12.34, 12.6], [8.46, 12.07, 2.13], [6.59, 7.03, 3.52], [3.4, 0.81, 1.57], [12.32, 12.46, 6.34], [6.17, 1.0, 9.75], [10.48, 12.26, 9.36], [10.71, 7.21, 0.3], [12.42, 4.21, 3.44], [6.27, 10.39, 5.02], [4.89, 5.34, 6.56], [13.06, 4.76, 14.0], [9.35, 0.26, 10.07], [6.11, 4.88, 0.53]], "Se": [[8.51, 7.75, 4.84], [2.48, 7.75, 0.06], [9.18, 14.01, 12.44], [0.83, 7.02, 6.97], [8.7, 1.17, 3.12], [7.88, 6.02, 1.73], [12.04, 8.03, 9.29], [4.0, 2.11, 9.55], [10.16, 4.31, 4.26], [11.5, 7.86, 2.49], [11.58, 6.79, 6.16], [3.83, 13.56, 3.56], [0.66, 8.07, 3.46], [10.06, 4.25, 8.78], [10.47, 1.51, 1.55], [0.79, 0.45, 4.99], [1.07, 2.07, 7.99], [2.55, 3.81, 0.38], [10.0, 12.57, 7.02], [7.93, 8.16, 12.21], [5.0, 7.82, 6.67], [11.48, 12.76, 4.06], [6.64, 12.89, 0.74], [13.77, 4.01, 5.42], [3.96, 9.64, 2.88], [1.97, 12.42, 8.75], [3.11, 11.38, 13.92], [3.79, 2.55, 5.62], [8.19, 2.42, 6.6], [0.94, 3.71, 11.01], [6.85, 8.27, 8.1], [13.8, 1.67, 1.05], [11.64, 1.14, 9.97], [10.69, 4.76, 0.45], [6.43, 4.78, 8.35], [1.06, 7.04, 10.77], [6.24, 13.88, 7.66], [12.88, 7.11, 13.31], [0.92, 12.46, 2.46], [8.85, 10.56, 9.92], [3.3, 5.84, 3.11], [12.26, 1.54, 12.21], [11.82, 11.77, 0.79], [13.03, 10.17, 6.5], [8.22, 9.68, 1.75], [7.51, 12.37, 4.35], [4.28, 11.44, 5.99], [6.36, 4.88, 4.64], [7.55, 3.07, 13.88], [4.01, 5.25, 11.63], [5.04, 2.4, 2.31]], "Te": [[4.39, 9.11, 10.98], [2.56, 9.52, 8.66], [12.92, 11.59, 11.33], [5.55, 8.3, 13.66], [9.82, 5.94, 10.65], [9.8, 9.91, 12.3], [5.19, 13.42, 11.52], [0.89, 13.4, 10.78], [8.08, 3.73, 11.47]]}}, "density": {"method": "The volume that VASP's r²SCAN+rVV10 gave after the learned potential's quench.", "known_error": "It was about 4% under the measured density in 32 chalcogenide glasses and films.", "g_per_cm3": 4.76}, "thermal_conductivity": {"method": "Calculated by the harmonic theory of Allen and Feldman, in r²SCAN+rVV10 without spin, by our plane-wave PAW DFT code. That relaxed the cell's atoms again at its volume, to 0.003 eV/Å, and found its force constants by perturbation theory, at 300 eV and Γ. They were interpolated to 4×4×4 wavevectors, with the long-ranged forces of the Born charges. A mode's diffusivity sums its couplings to the others by the heat flux, and we gave that sum's delta function a Gaussian's standard deviation of 0.36 meV, which is four spacings of the lower half of the modes. The modes have Bose–Einstein statistics, and the structure is frozen at every temperature. Anharmonicity, the long free paths of sound waves, any electrons' heat and a film's interfaces are left out.", "known_error": "It usually reads low, and it failed its check on changes. For about 35 chalcogenide glasses and films at room temperature, it gave a median of about 0.75 of the measured value, and 0.6 to 1.15 for eight in ten. Most bulk selenides read about 0.7, as did Ge₂Sb₂Te₅, the best-measured film, while one laboratory's films and two Te-rich glasses mostly read high. It followed the changes among bulk Ge–Ga–Se glasses, but among like tellurides it did worse than assuming none. Other temperatures are unchecked, and many such glasses soften or crystallise below 600 K.", "at_300_k_w_per_m_k": 0.154, "along_x_y_and_z_at_300_k_w_per_m_k": [0.144, 0.151, 0.167], "by_temperature_w_per_m_k": {"100 K": 0.139, "150 K": 0.148, "200 K": 0.151, "250 K": 0.153, "300 K": 0.154, "400 K": 0.155, "500 K": 0.156, "600 K": 0.156}}, "dielectric_response": {"method": "Perturbation theory in r²SCAN+rVV10 by our DFT code, on one shifted k-point, with the ions' part from the harmonic modes at Γ. One soft mode can dominate that part in a cell.", "known_error": "These weren't checked against measurements, and defect levels in a quenched cell's gap can inflate them. In 99 chalcogenide cells the electronic constant was a median 6% above that of a method in VASP, and the static one 9%. In this cell, the program warned that the k-points may be too few for this response.", "electronic_dielectric_constant": 10.6, "static_dielectric_constant": 16.4, "mean_born_charges_e": {"As": 1.52, "Se": -1.17, "Te": 0.21}}, "run_times": ["r²SCAN+rVV10 relaxation, perturbation theory with a field and Allen–Feldman sums in our DFT code (98 atoms): 1,049 s on 16 vCPUs (AMD EPYC)."]}